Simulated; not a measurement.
{"formula": "LiHfF5", "space_group": "C2/c", "property": "effective masses", "method": {"name": "r²SCAN without spin–orbit coupling or phonons, as the bare bands' conductivity masses, averaged over each edge's carriers at 300 K", "program": "The DFT code and BoltzTraP2 26.3.1"}, "notes": ["A carrier's mass is the harmonic mean over directions.", "The distance to the next band is the least at one k-point, among the states within 0.1 eV of the edge.", "A density-of-states mass gives the effective density of states at 300 K, and can lie under the conductivity mass where a band isn't parabolic.", "Values are capped at 50 mₑ. A heavier mass is only rough, and the interpolation's noise can make it far too light.", "Coordinates of k are in the reciprocal axes of the conventional cell.", "The remaining notes are on the crystal's structure and ground state.", "The gap of a halide in r²SCAN is typically 25 to 35% too narrow, by our tests."], "caution": "Some of these results are doubtful; see the notes after them.", "structure": {"cell": {"a": 8.366, "b": 7.142, "c": 7.998, "beta": 119.84}, "sites": [["Li", "4e", 0, 0.4287, 0.25], ["Hf", "4a", 0, 0, 0], ["F", "4e", 0, 0.9253, 0.25], ["F", "8f", 0.0318, 0.2632, 0.4465], ["F", "8f", 0.2301, 0.4639, 0.8517]], "relaxed_in": "r²SCAN", "starting_structure": "a calculated one from the Alexandria database"}, "values": {"electron_mass_mₑ": 3.4, "electron_masses_by_direction_mₑ": {"along c": 1.1, "normal to the bc plane": "over 50", "along b": "over 50"}, "electron_density_of_states_mass_mₑ": 14, "effective_density_of_conduction_states_at_300_K_per_cm3": 1.3e+21, "conduction_bottom_at": "near k = (0.72, 0.03, 0)", "distance_to_the_next_conduction_band_eV": 0.04, "hole_mass_mₑ": 14, "hole_masses_by_direction_mₑ": {"at 16° from the normal to the bc plane": 9.1, "along b": 14, "at 16° from c": 29}, "hole_density_of_states_mass_mₑ": 12, "effective_density_of_valence_states_at_300_K_per_cm3": 1e+21, "valence_top_at": "Γ", "distance_to_the_next_valence_band_eV": 0.0}, "ground_state": {"method": "r²SCAN", "program": "dft", "energy_above_hull_meV_per_atom": 61, "magnetic_order": "none"}, "notes_on_the_results": {"notes": ["Electrons, whose edge lies at a point near k = (0.72, 0.03, 0): 1.15 mₑ along c, 89 normal to the bc plane and 240 along b, with a harmonic mean of 3.38. Their density-of-states mass, with all bands and valleys, is 13.8 mₑ. At the edge's own wavevector, the next band lies 0.11 eV higher. Among the states within 0.1 eV of the edge, that vertical distance falls to about 0.04 eV.", "The remaining notes are on the crystal's structure and ground state.", "Learned potentials relaxed some other structures of this formula and put them higher, and DFT didn't calculate them, so one may still be lower."], "on_the_method": {"known_error": "We have no test on bands as narrow as its electrons' and holes', whose masses depend strongly on the functional, and whose real carriers often hop as small polarons."}}, "run_times": {"this_property": ["r²SCAN single point with band energies, 5 runs (14 atoms, 60 k-points): from 4 s (bands at 77 k-points) to 20 s (bands at 320 k-points) on 16 vCPUs (AMD EPYC), summing to 59 s.", "r²SCAN single point with band energies (14 atoms, 60 k-points, bands at 1 k-point): 6 s on 4 vCPUs (AMD EPYC).", "BoltzTraP2, band interpolation and Boltzmann transport (14 atoms, 11 bands, 600 irreducible k-points): 11 s on 4 vCPUs (AMD EPYC).", "Together these used 17 vCPU-minutes."]}}